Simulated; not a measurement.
{"series": "Ions by the loss of OH from Bi(OH)ₙ, in the gas", "what_changes": "the number of OH ligands, n", "about": "These values are gathered from the members' own records, and the series may have further members that aren't given here. A pair of members is compared in the methods that have both. The methods disagree on it if two put it in opposite orders, each by more than any stated margin, and it's otherwise too close to tell if one is within that margin. Signs are counted likewise. A percentage is null where the mean size is within the margin. Agreement between methods doesn't show that they're right.", "quantities": [{"quantity": "the threshold at 0 K of dissociative attachment, with the electron on what is lost, in eV", "methods_and_checks": ["A threshold is the least energy that an electron has to bring for the parts at rest, with no barrier or resonance calculated, and a negative one means that the step gives out energy. Single points in PySCF, in a triple-zeta basis with diffuse functions (quadruple zeta for CCSD(T)), on ωB97X-D3(BJ) structures, with a shared spin–orbit shift and, unless the value is vertical, zero-point energy. A member may never have been made. Each ion has the lowest form that any start reached. Other isomers weren't searched for, and may lie lower. Thresholds of attachment aren't checked against measurements."], "members": [{"member": "e⁻ + Bi(OH) → Bi + OH⁻", "ωB97M-V": 1.06, "PBE0-D3(BJ)": 1.12, "r²SCAN-D4": 1.12, "B2GP-PLYP-D3(BJ)": 1.01, "CCSD(T)": 0.89}, {"member": "e⁻ + Bi(OH)2 → Bi(OH) + OH⁻", "ωB97M-V": 1.02, "PBE0-D3(BJ)": 1.08, "r²SCAN-D4": 1.07, "B2GP-PLYP-D3(BJ)": 0.98, "CCSD(T)": 0.93}, {"member": "e⁻ + Bi(OH)3 → Bi(OH)2 + OH⁻", "ωB97M-V": 1.65, "PBE0-D3(BJ)": 1.71, "r²SCAN-D4": 1.72, "B2GP-PLYP-D3(BJ)": 1.63, "CCSD(T)": 1.64}], "agreement": {"margin": 0.05, "all methods": {"on_each_member's_sign": {"agree": 3, "disagree": 0}, "on_each_pair's_order": {"agree": 2, "disagree": 0, "too_close_to_tell": 1}}, "PBE0-D3(BJ) against ωB97M-V": {"on_each_member's_sign": {"agree": 3, "disagree": 0}, "on_each_pair's_order": {"agree": 2, "disagree": 0, "too_close_to_tell": 1}, "mean_difference": 0.06, "mean_absolute_difference_as_percent_of_the_mean_size": 4.8, "mean_absolute_difference_in_changes_between_members_as_percent_of_their_mean_size": 0.0}, "r²SCAN-D4 against ωB97M-V": {"on_each_member's_sign": {"agree": 3, "disagree": 0}, "on_each_pair's_order": {"agree": 2, "disagree": 0, "too_close_to_tell": 1}, "mean_difference": 0.06, "mean_absolute_difference_as_percent_of_the_mean_size": 4.8, "mean_absolute_difference_in_changes_between_members_as_percent_of_their_mean_size": 3.2}, "B2GP-PLYP-D3(BJ) against ωB97M-V": {"on_each_member's_sign": {"agree": 3, "disagree": 0}, "on_each_pair's_order": {"agree": 2, "disagree": 0, "too_close_to_tell": 1}, "mean_difference": -0.0367, "mean_absolute_difference_as_percent_of_the_mean_size": 2.9, "mean_absolute_difference_in_changes_between_members_as_percent_of_their_mean_size": 4.8}, "CCSD(T) against ωB97M-V": {"on_each_member's_sign": {"agree": 3, "disagree": 0}, "on_each_pair's_order": {"agree": 2, "disagree": 0, "too_close_to_tell": 1}, "mean_difference": -0.09, "mean_absolute_difference_as_percent_of_the_mean_size": 7.2, "mean_absolute_difference_in_changes_between_members_as_percent_of_their_mean_size": 25.4}}}, {"quantity": "the threshold at 0 K of dissociative ionisation, in eV", "methods_and_checks": ["A threshold is the least energy that an electron has to bring for the parts at rest, with no barrier or resonance calculated, and a negative one means that the step gives out energy. Single points in PySCF, in a triple-zeta basis with diffuse functions (quadruple zeta for CCSD(T)), on ωB97X-D3(BJ) structures, with a shared spin–orbit shift and, unless the value is vertical, zero-point energy. A member may never have been made. Each ion has the lowest form that any start reached. Other isomers weren't searched for, and may lie lower. The check that follows covers only the members that are marked as within it. On 16 measured thresholds of dissociative ionisation (of halomethanes, three hydrides and three carbonyls), ωB97M-V is off by a mean of 0.25 eV (2.1%), which passes the limit of 3% that was set beforehand, as do its trends."], "members": [{"member": "e⁻ + Bi(OH) → Bi⁺ + OH + 2 e⁻", "note": "One determinant may give only part of the spin–orbit lowering of the free Bi⁺, so thresholds that produce it may be too high.", "ωB97M-V": 9.98, "PBE0-D3(BJ)": 10.06, "r²SCAN-D4": 10.21, "B2GP-PLYP-D3(BJ)": 9.98, "CCSD(T)": 9.98}, {"member": "e⁻ + Bi(OH)2 → Bi(OH)⁺ + OH + 2 e⁻", "ωB97M-V": 10.51, "PBE0-D3(BJ)": 10.5, "r²SCAN-D4": 10.57, "B2GP-PLYP-D3(BJ)": 10.47, "CCSD(T)": 10.49}, {"member": "e⁻ + Bi(OH)3 → Bi(OH)2⁺ + OH + 2 e⁻", "ωB97M-V": 10.88, "PBE0-D3(BJ)": 10.8, "r²SCAN-D4": 10.84, "B2GP-PLYP-D3(BJ)": 10.82, "CCSD(T)": 10.88}], "agreement": {"margin": 0.05, "all methods": {"on_each_member's_sign": {"agree": 3, "disagree": 0}, "on_each_pair's_order": {"agree": 3, "disagree": 0}}, "PBE0-D3(BJ) against ωB97M-V": {"on_each_member's_sign": {"agree": 3, "disagree": 0}, "on_each_pair's_order": {"agree": 3, "disagree": 0}, "mean_difference": -0.00333, "mean_absolute_difference_as_percent_of_the_mean_size": 0.5, "mean_absolute_difference_in_changes_between_members_as_percent_of_their_mean_size": 17.8}, "r²SCAN-D4 against ωB97M-V": {"on_each_member's_sign": {"agree": 3, "disagree": 0}, "on_each_pair's_order": {"agree": 3, "disagree": 0}, "mean_difference": 0.0833, "mean_absolute_difference_as_percent_of_the_mean_size": 1.1, "mean_absolute_difference_in_changes_between_members_as_percent_of_their_mean_size": 30.0}, "B2GP-PLYP-D3(BJ) against ωB97M-V": {"on_each_member's_sign": {"agree": 3, "disagree": 0}, "on_each_pair's_order": {"agree": 3, "disagree": 0}, "mean_difference": -0.0333, "mean_absolute_difference_as_percent_of_the_mean_size": 0.3, "mean_absolute_difference_in_changes_between_members_as_percent_of_their_mean_size": 6.7}, "CCSD(T) against ωB97M-V": {"on_each_member's_sign": {"agree": 3, "disagree": 0}, "on_each_pair's_order": {"agree": 3, "disagree": 0}, "mean_difference": -0.00667, "mean_absolute_difference_as_percent_of_the_mean_size": 0.1, "mean_absolute_difference_in_changes_between_members_as_percent_of_their_mean_size": 2.2}}}, {"quantity": "the threshold at 0 K of dissociative attachment, with the electron on what remains, in eV", "methods_and_checks": ["A threshold is the least energy that an electron has to bring for the parts at rest, with no barrier or resonance calculated, and a negative one means that the step gives out energy. Single points in PySCF, in a triple-zeta basis with diffuse functions (quadruple zeta for CCSD(T)), on ωB97X-D3(BJ) structures, with a shared spin–orbit shift and, unless the value is vertical, zero-point energy. A member may never have been made. Each ion has the lowest form that any start reached. Other isomers weren't searched for, and may lie lower. Thresholds of attachment aren't checked against measurements."], "members": [{"member": "e⁻ + Bi(OH) → Bi⁻ + OH", "ωB97M-V": 1.62, "PBE0-D3(BJ)": 1.59, "r²SCAN-D4": 1.62, "B2GP-PLYP-D3(BJ)": 1.71, "CCSD(T)": 1.64}, {"member": "e⁻ + Bi(OH)2 → Bi(OH)⁻ + OH", "ωB97M-V": 1.54, "PBE0-D3(BJ)": 1.52, "r²SCAN-D4": 1.58, "B2GP-PLYP-D3(BJ)": 1.62, "CCSD(T)": 1.58}, {"member": "e⁻ + Bi(OH)3 → Bi(OH)2⁻ + OH", "ωB97M-V": 1.99, "PBE0-D3(BJ)": 2.0, "r²SCAN-D4": 2.09, "B2GP-PLYP-D3(BJ)": 2.07, "CCSD(T)": 2.05}], "agreement": {"margin": 0.05, "all methods": {"on_each_member's_sign": {"agree": 3, "disagree": 0}, "on_each_pair's_order": {"agree": 2, "disagree": 0, "too_close_to_tell": 1}}, "PBE0-D3(BJ) against ωB97M-V": {"on_each_member's_sign": {"agree": 3, "disagree": 0}, "on_each_pair's_order": {"agree": 3, "disagree": 0}, "mean_difference": -0.0133, "mean_absolute_difference_as_percent_of_the_mean_size": 1.2, "mean_absolute_difference_in_changes_between_members_as_percent_of_their_mean_size": 8.9}, "r²SCAN-D4 against ωB97M-V": {"on_each_member's_sign": {"agree": 3, "disagree": 0}, "on_each_pair's_order": {"agree": 2, "disagree": 0, "too_close_to_tell": 1}, "mean_difference": 0.0467, "mean_absolute_difference_as_percent_of_the_mean_size": 2.7, "mean_absolute_difference_in_changes_between_members_as_percent_of_their_mean_size": 22.2}, "B2GP-PLYP-D3(BJ) against ωB97M-V": {"on_each_member's_sign": {"agree": 3, "disagree": 0}, "on_each_pair's_order": {"agree": 3, "disagree": 0}, "mean_difference": 0.0833, "mean_absolute_difference_as_percent_of_the_mean_size": 4.9, "mean_absolute_difference_in_changes_between_members_as_percent_of_their_mean_size": 2.2}, "CCSD(T) against ωB97M-V": {"on_each_member's_sign": {"agree": 3, "disagree": 0}, "on_each_pair's_order": {"agree": 3, "disagree": 0}, "mean_difference": 0.04, "mean_absolute_difference_as_percent_of_the_mean_size": 2.3, "mean_absolute_difference_in_changes_between_members_as_percent_of_their_mean_size": 8.9}}}]}